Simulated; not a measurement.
{"formula": "PrMg", "space_group": "Pm-3m", "property": "relaxed structure and formation energy", "method": {"name": "r²SCAN", "program": "our DFT code", "known_error": "On compounds of trivalent lanthanides with 4f in the core in our tests, it missed measured volumes by 1.5% and five formation enthalpies by 0.1 eV per atom on average. Its competing phases and elements may have used one too. Put on one zero, their energies agreed within 0.13 meV per atom in nine of ten, but about one magnetic run in fifty ended in another state."}, "notes": ["A learned potential took the relaxation's first steps, and DFT finished it. No distortion of lower symmetry was looked for, except any that an order of spins or orbitals brings, so the crystal may be unstable against one.", "The hull is built from a list of measured and predicted phases of these elements, in the same method. Most of those were relaxed by a learned potential and then loosely by DFT, which in a few left the potential's cell as it was.", "The states at the Fermi level are averaged over about 0.1 eV.", "The formation energy is relative to double hcp Pr and hcp Mg.", "Pr is calculated as trivalent, with its 4f electrons held in the core, so their moment and levels are left out. Its PAW file is pslibrary's, regenerated with an added f projector that was set by agreement with VASP.", "Holding 4f in the core leaves false steps in formation energy from one lanthanide to the next. The energy above the hull mostly cancels these steps. A frozen 4f shell overstates the lanthanides' contraction. In our r²SCAN tests against measured cells, insulators' volumes were typically 2% too large with Pr or Nd and 1 to 2% too small with Dy to Tm, against 0.5% too large with Y, La or Lu."], "caution": "Some of these results are doubtful; see the notes after them.", "values": {"formation_energy_eV_per_atom": -0.131, "energy_above_hull_meV_per_atom": 0, "band_gap_eV": 0.0, "states_at_fermi_level_per_eV_per_atom": 1.05, "unenhanced_sommerfeld_coefficient_mJ_per_K2_per_mol_of_atoms": 2.48, "density_g_per_cm3": 4.54, "volume_Å3_per_atom": 30.19, "magnetic_order_without_4f_moments": "none", "dimensions_of_bonding": 3, "is_polar": false, "nearest_neighbours_Å": {"Pr–Mg": 3.4}, "neighbours": {"Pr": "8 Mg at 3.40 Å and 6 Pr at 3.92 Å", "Mg": "8 Pr at 3.40 Å [cube]"}, "shortest_distances_of_other_pairs_Å": {"Mg–Mg": 3.92}, "lowest_mixture_of_other_formulas": [{"formula": "Pr3Mg2", "space_group": "P4/mmm", "share_of_atoms": 0.714, "formation_energy_eV_per_atom": -0.1, "structure_is_from": "Alexandria"}, {"formula": "PrMg3", "space_group": "Fm-3m", "share_of_atoms": 0.286, "formation_energy_eV_per_atom": -0.151, "structure_is_from": "the Materials Project"}], "energy_above_that_mixture_meV_per_atom": -16}, "measured": ["Measured at an unlisted temperature: a = 3.877 Å (Buschow, Journal of the Less-Common Metals 33, 239, 1973; COD 1537964). The relaxed volume is 3.6% larger.", "Measured: formation enthalpy -34.3 kJ/mol, or -0.178 eV/atom.", "Measured: formation enthalpy -34.3 kJ/mol.", "Measured: formation enthalpy -0.178 eV/atom.", "Measured: volume 29.61 Å³/atom (diffraction)."], "structure": {"cell": {"a": 3.923}, "sites": [["Pr", "1a", 0, 0, 0], ["Mg", "1b", 0.5, 0.5, 0.5]], "relaxed_in": "r²SCAN", "before_relaxation": {"source": "a measured one from the Crystallography Open Database", "space_group": "Pm-3m", "cell": {"a": 3.877}, "sites": [["Pr", "1a", 0, 0, 0], ["Mg", "1b", 0.5, 0.5, 0.5]]}}, "notes_on_the_results": {"notes": ["Learned potentials relaxed some other structures of this formula and put them higher, and DFT didn't calculate them, so one may still be lower. The nearest is in space group C2/m, and is estimated to lie about 50 meV per atom higher.", "The relaxed crystal is itself among the listed phases, one from the Materials Project, and the Materials Project or the COD lists a sample in its space group.", "No lower state came from starting with parallel or opposed spins."]}, "run_times": {"relaxation_and_ground_state": ["Our DFT code, r²SCAN single point, 9 runs: from 4 s (2 atoms, 11×11×11 k-mesh, light settings) to 10 s (4 atoms, 512 k-points, spin-polarised, light settings) on 4 vCPUs (AMD EPYC), summing to 59 s.", "Our DFT code, r²SCAN relaxation, 2 runs (2 atoms, 4 steps): 7 s (1,458 k-points) and 8 s (3,456 k-points) on 4 vCPUs (AMD EPYC).", "Our DFT code, r²SCAN single point with band energies (2 atoms, 686 k-points, bands at 140 k-points): 6 s on 4 vCPUs (AMD EPYC).", "Together these used 5.3 vCPU-minutes."]}}